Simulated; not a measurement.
{"material": "amorphous Al₀.₉La₀.₁O₁.₅ on monolayer MoTe₂", "family": "amorphous insulators on monolayer channels", "design": {"channel": "MoTe2", "host": "Al", "guest": "La", "share": 0.1, "nitrogen": 0}, "what": "one periodic stack of amorphous Al₀.₉La₀.₁O₁.₅ and monolayer MoTe₂, with two interfaces", "formula": "Al59La7Mo12H8O103Te24", "method": "A stack is periodic, with one perfect trigonal prismatic sheet of 12 formula units between the two faces of a film of the insulator. The film was melted and quenched alone by the learned potential PET-MAD, with every mass set to 25 u, and four hydrogens on each face, which extra anions balance (two H₂O in an oxide). Restraints kept it within 21 Å, the anions apart, and each hydrogen on an anion near its face. That potential, with D3's dispersion, laid the sheet on the film and set the stack's height. Then r²SCAN+rVV10 relaxed its atoms for up to about eight steps at Γ, and r²SCAN at one other k-point lined up the sheet and the film's middle by the potentials at their atoms. The insulator's edges are medians over 6 cells of the glass alone, which PET-MAD quenched and r²SCAN relaxed. They are from PBE0 with 1/ε∞ of exact exchange, in one snapshot of PET-MAD's zero-point and 300 K vibrations. The sheet is cut from the 2H crystal, as r²SCAN+rVV10 relaxes that. Its edges are the free sheet's in HSE06, each moved as spin–orbit coupling moves r²SCAN's. The code is our DFT code, but for the crystal, the spin–orbit shifts and the glass's ε∞, which are VASP's.", "check_against_measurements": {"summary": "This method failed its check, against 20 barriers for holes by photoemission on MoS₂ and WS₂ of one or more layers. A change of insulator was 1.31 eV off (root mean square), where 0.5 was allowed and predicting no change gives 1.28. The values were 1.0 eV off, and the worst, one each of TiO₂ and ZnO, 2.5 eV. Three changes of channel on silica were 0.95 eV off, against 0.57. Six conduction edges by internal photoemission were from 0.4 eV too low to 1.4 eV too high. These figures are from before hydrogen was tethered to the anions in the melt. The channel's gap, which the barrier for electrons subtracts, is unchecked, as are the density, the permittivity and the bonds.", "properties": {}}, "caveats": ["The barriers rest on the dipoles of the film's faces, which the potential and the assumed amount of hydrogen set, and the standard errors leave that out. The potential feels no long-range field, and nothing keeps a film unpolarised. So a stack's barriers are for the film's middle, between faces whose own can differ by 2 eV. An insulator that is grown on a sheet may meet it quite differently, and its screening of the sheet's gap isn't included.", "A stack has a gap if r²SCAN gives it over 0.3 eV at its one k-point. The others are averaged in, and the mean is unsound if they are the majority.", "By our own rule, a cell is partly crystallised if its cations' strongest Bragg peak is over half a perfect crystal's. Glassy ones have 0.15 to 0.4 of it, and some lie between.", "The hybrid's gaps of these glasses can miss those of real films by about 2 eV either way. Silica's is 9.9 eV against a measured 8.9 (Afanas'ev and Stesmans, 2000).", "The quick quench leaves defects in some films, such as molecules of water, or silicon with under four anions."], "this_stack": {"electron_barrier_ev": 1.133, "hole_barrier_ev": 4.552, "r2scan_gap_at_one_k_point_ev": 1.516}, "mean_of_all_stacks": {"electron_barrier_ev": 1.752, "hole_barrier_ev": 3.939, "percent_with_a_gap": 100.0}, "partly_crystallised": false, "strongest_bragg_peak_of_the_cations": 0.106, "closest_pair_across_without_hydrogen": {"atoms": "Te–O", "angstrom": 2.94}, "hydrogens_on_no_anion": 0, "oxygens_with_two_or_more_hydrogens": 1, "quench_ps": 14.7, "structure_from_learned_potential": {"lattice_angstrom": [[12.271, 0.0, 0.0], [-6.135, 10.627, 0.0], [0.0, 0.0, 25.156]], "sites_fractional": [["Mo", 0.1515, 0.6684, 0.0741], ["Te", 0.8189, 0.3359, 0.002], ["Te", 0.8194, 0.3354, 0.1442], ["Mo", 0.3192, 0.0038, 0.0733], ["Te", 0.9862, 0.6679, 0.0026], ["Te", 0.9837, 0.6678, 0.1454], ["Mo", 0.1525, 0.1686, 0.074], ["Te", 0.8201, 0.8374, 0.0014], ["Te", 0.8177, 0.8345, 0.1442], ["Mo", 0.3176, 0.5026, 0.0732], ["Te", 0.9862, 0.1688, 0.003], ["Te", 0.9859, 0.1694, 0.1454], ["Mo", 0.4861, 0.8357, 0.0735], ["Te", 0.151, 0.5034, 0.0014], ["Te", 0.1518, 0.5017, 0.1452], ["Mo", 0.4836, 0.3356, 0.0729], ["Te", 0.1519, 0.0015, 0.0018], ["Te", 0.152, 0.0014, 0.145], ["Mo", 0.6511, 0.6704, 0.0718], ["Te", 0.3169, 0.3353, 0.0018], ["Te", 0.3188, 0.3363, 0.145], ["Mo", 0.8189, 0.0028, 0.0741], ["Te", 0.4828, 0.6687, 0.001], ["Te", 0.4856, 0.6687, 0.1442], ["Mo", 0.6516, 0.1698, 0.0737], ["Te", 0.3178, 0.8345, 0.0025], ["Te", 0.3205, 0.8373, 0.1439], ["Mo", 0.8182, 0.5022, 0.0734], ["Te", 0.4858, 0.1701, 0.0017], ["Te", 0.4853, 0.1709, 0.145], ["Mo", 0.9855, 0.8348, 0.0734], ["Te", 0.652, 0.5021, 0.0015], ["Te", 0.6498, 0.5044, 0.1426], ["Mo", 0.986, 0.3362, 0.0733], ["Te", 0.6514, 0.0027, 0.0028], ["Te", 0.6521, 0.0031, 0.145], ["O", 0.253, 0.3727, 0.6244], ["O", 0.5717, 0.5849, 0.446], ["O", 0.8796, 0.6806, 0.4365], ["O", 0.3354, 0.8685, 0.6946], ["O", 0.3864, 0.1109, 0.6201], ["O", 0.6461, 0.7224, 0.8663], ["Al", 0.4456, 0.3522, 0.3268], ["Al", 0.6292, 0.9363, 0.7467], ["Al", 0.6643, 0.209, 0.7264], ["O", 0.8765, 0.6473, 0.8067], ["Al", 0.3392, 0.1288, 0.295], ["O", 0.1478, 0.7283, 0.8886], ["Al", 0.0246, 0.9009, 0.7046], ["Al", 0.4032, 0.9272, 0.7594], ["O", 0.0694, 0.161, 0.8512], ["Al", 0.3725, 0.1726, 0.4299], ["O", 0.4036, 0.8395, 0.3578], ["Al", 0.6686, 0.59, 0.6538], ["O", 0.6751, 0.1021, 0.4021], ["O", 0.5682, 0.4318, 0.372], ["O", 0.7145, 0.0135, 0.4897], ["Al", 0.0332, 0.3749, 0.3308], ["O", 0.8414, 0.6679, 0.9028], ["O", 0.4804, 0.5789, 0.5579], ["O", 0.7368, 0.949, 0.7931], ["O", 0.3846, 0.0604, 0.7696], ["O", 0.3102, 0.862, 0.5942], ["Al", 0.7651, 0.2057, 0.3522], ["O", 0.9889, 0.3573, 0.6036], ["Al", 0.8641, 0.7047, 0.368], ["O", 0.8692, 0.3284, 0.5022], ["Al", 0.6994, 0.9794, 0.4217], ["O", 0.0044, 0.988, 0.7548], ["O", 0.634, 0.3115, 0.7653], ["La", 0.146, 0.6953, 0.3587], ["O", 0.0592, 0.3837, 0.6983], ["O", 0.9773, 0.3233, 0.9042], ["O", 0.736, 0.7253, 0.3564], ["O", 0.0032, 0.195, 0.4555], ["Al", 0.9461, 0.1894, 0.8699], ["Al", 0.2257, 0.8764, 0.8576], ["La", 0.408, 0.3481, 0.568], ["Al", 0.8821, 0.5438, 0.4549], ["O", 0.8049, 0.0386, 0.8884], ["O", 0.5251, 0.4443, 0.6514], ["O", 0.463, 0.2725, 0.2746], ["O", 0.7713, 0.6138, 0.6036], ["O", 0.4765, 0.82, 0.7611], ["O", 0.4234, 0.9463, 0.4957], ["O", 0.6185, 0.3144, 0.5662], ["Al", 0.8404, 0.4483, 0.2885], ["O", 0.8402, 0.0104, 0.3886], ["O", 0.2256, 0.1413, 0.7985], ["O", 0.1944, 0.9936, 0.692], ["Al", 0.2979, 0.96, 0.6484], ["La", 0.9317, 0.7801, 0.5308], ["Al", 0.9175, 0.3875, 0.668], ["O", 0.6406, 0.5051, 0.5196], ["Al", 0.98, 0.0332, 0.611], ["Al", 0.4584, 0.9232, 0.5607], ["O", 0.0799, 0.0743, 0.3771], ["O", 0.877, 0.5397, 0.5239], ["Al", 0.284, 0.7026, 0.6808], ["O", 0.1462, 0.8036, 0.511], ["Al", 0.9409, 0.7746, 0.8556], ["Al", 0.511, 0.5271, 0.8377], ["Al", 0.1659, 0.3086, 0.4656], ["O", 0.0542, 0.239, 0.3212], ["O", 0.6108, 0.1573, 0.8795], ["Al", 0.095, 0.3254, 0.6355], ["O", 0.1821, 0.0945, 0.2889], ["La", 0.4989, 0.2334, 0.8385], ["Al", 0.1274, 0.4562, 0.7604], ["O", 0.3856, 0.6602, 0.65], ["Al", 0.5892, 0.4469, 0.4512], ["O", 0.2646, 0.6016, 0.7394], ["Al", 0.781, 0.5368, 0.86], ["O", 0.7998, 0.134, 0.3022], ["Al", 0.9535, 0.4456, 0.5561], ["O", 0.9679, 0.7367, 0.7051], ["Al", 0.4223, 0.7447, 0.4017], ["Al", 0.5724, 0.362, 0.7092], ["O", 0.2439, 0.8865, 0.4058], ["O", 0.5818, 0.0498, 0.7461], ["O", 0.4054, 0.2834, 0.7274], ["O", 0.3272, 0.6358, 0.8486], ["O", 0.1909, 0.3569, 0.7735], ["O", 0.8113, 0.2457, 0.701], ["O", 0.5884, 0.8176, 0.4163], ["Al", 0.7438, 0.4776, 0.5679], ["O", 0.0329, 0.7477, 0.6021], ["O", 0.7214, 0.7829, 0.5187], ["O", 0.5458, 0.8383, 0.569], ["O", 0.9181, 0.9654, 0.293], ["Al", 0.1459, 0.0748, 0.5121], ["Al", 0.9731, 0.0513, 0.4282], ["O", 0.3481, 0.0165, 0.8847], ["O", 0.9172, 0.9051, 0.6579], ["Al", 0.3976, 0.669, 0.7878], ["O", 0.2664, 0.0623, 0.4784], ["Al", 0.2972, 0.1197, 0.7408], ["Al", 0.7613, 0.8773, 0.6496], ["La", 0.3588, 0.4531, 0.703], ["O", 0.48, 0.5866, 0.7792], ["Al", 0.2254, 0.2785, 0.8234], ["Al", 0.1924, 0.2249, 0.3443], ["Al", 0.2716, 0.9161, 0.4742], ["O", 0.8387, 0.5551, 0.3407], ["O", 0.2389, 0.3403, 0.4041], ["O", 0.1778, 0.5047, 0.3497], ["O", 0.8177, 0.9689, 0.5891], ["O", 0.459, 0.3049, 0.4697], ["Al", 0.1523, 0.5784, 0.4748], ["Al", 0.7595, 0.8885, 0.8503], ["O", 0.2045, 0.785, 0.2687], ["Al", 0.9052, 0.0922, 0.3234], ["O", 0.0867, 0.0142, 0.5742], ["O", 0.0214, 0.1643, 0.6492], ["Al", 0.7033, 0.91, 0.5384], ["O", 0.9287, 0.5169, 0.7096], ["Al", 0.9596, 0.3145, 0.4526], ["O", 0.3238, 0.3834, 0.3138], ["Al", 0.1564, 0.7319, 0.5734], ["O", 0.7236, 0.4187, 0.4359], ["Al", 0.5497, 0.1856, 0.6104], ["O", 0.0748, 0.512, 0.8146], ["O", 0.6066, 0.2575, 0.6712], ["O", 0.9133, 0.2515, 0.8099], ["La", 0.626, 0.1668, 0.4865], ["Al", 0.0566, 0.9686, 0.3228], ["O", 0.0991, 0.8986, 0.8416], ["Al", 0.2012, 0.6606, 0.8426], ["Al", 0.7038, 0.4218, 0.3671], ["Al", 0.8608, 0.5983, 0.7413], ["O", 0.1429, 0.6506, 0.6461], ["O", 0.4665, 0.1093, 0.4111], ["O", 0.1123, 0.5816, 0.542], ["O", 0.3732, 0.3791, 0.8504], ["O", 0.7221, 0.9608, 0.6912], ["O", 0.7049, 0.5372, 0.7143], ["O", 0.1212, 0.4218, 0.4734], ["Al", 0.9903, 0.6367, 0.6545], ["O", 0.4392, 0.6198, 0.3701], ["Al", 0.3002, 0.4764, 0.361], ["O", 0.7233, 0.3151, 0.3294], ["O", 0.3574, 0.0032, 0.3062], ["O", 0.9166, 0.3106, 0.3848], ["O", 0.9803, 0.4527, 0.2896], ["O", 0.0251, 0.559, 0.4333], ["O", 0.5767, 0.0759, 0.5776], ["O", 0.291, 0.6777, 0.4427], ["O", 0.2787, 0.8168, 0.8047], ["O", 0.8751, 0.4705, 0.6147], ["Al", 0.6068, 0.6282, 0.5136], ["O", 0.8204, 0.421, 0.8618], ["O", 0.3355, 0.2059, 0.3643], ["La", 0.917, 0.1353, 0.7358], ["O", 0.215, 0.2417, 0.5133], ["O", 0.6381, 0.719, 0.6444], ["O", 0.0087, 0.815, 0.3395], ["Al", 0.6014, 0.6854, 0.3914], ["O", 0.9056, 0.8992, 0.8518], ["O", 0.0034, 0.9748, 0.4778], ["Al", 0.9392, 0.3889, 0.85], ["Al", 0.3897, 0.9718, 0.3701], ["Al", 0.5001, 0.6947, 0.6042], ["O", 0.6202, 0.4783, 0.8476], ["Al", 0.062, 0.0179, 0.8208], ["O", 0.7459, 0.4478, 0.2385], ["H", 0.8422, 0.8846, 0.2994], ["H", 0.231, 0.7601, 0.237], ["H", 0.6583, 0.3837, 0.2426], ["H", 0.2728, 0.8747, 0.2771], ["H", 0.4194, 0.0143, 0.8999], ["H", 0.736, 0.057, 0.8894], ["H", 0.6968, 0.6985, 0.8888], ["H", 0.6924, 0.2305, 0.8865]]}, "structure_after_r2scan": {"lattice_angstrom": [[12.271, 0.0, 0.0], [-6.135, 10.627, 0.0], [0.0, 0.0, 25.156]], "sites_fractional": [["Mo", 0.1345, 0.6479, 0.0742], ["Te", 0.8028, 0.3171, 0.0037], ["Te", 0.8039, 0.3173, 0.1448], ["Mo", 0.3025, 0.9862, 0.073], ["Te", 0.9697, 0.6482, 0.0024], ["Te", 0.9682, 0.6491, 0.1459], ["Mo", 0.1355, 0.1486, 0.0743], ["Te", 0.8045, 0.8207, 0.0024], ["Te", 0.802, 0.8162, 0.1442], ["Mo", 0.3023, 0.4851, 0.0736], ["Te", 0.9709, 0.1511, 0.0032], ["Te", 0.9705, 0.1514, 0.1462], ["Mo", 0.4726, 0.8171, 0.0733], ["Te", 0.1361, 0.4845, 0.0015], ["Te", 0.1372, 0.484, 0.1462], ["Mo", 0.4682, 0.3182, 0.0735], ["Te", 0.1352, 0.9831, 0.0013], ["Te", 0.1359, 0.9822, 0.1454], ["Mo", 0.6342, 0.6513, 0.0719], ["Te", 0.3006, 0.3165, 0.0023], ["Te", 0.3021, 0.3175, 0.1454], ["Mo", 0.8032, 0.9862, 0.0744], ["Te", 0.4674, 0.6499, 0.0005], ["Te", 0.4702, 0.6506, 0.1449], ["Mo", 0.6351, 0.149, 0.0746], ["Te", 0.303, 0.8165, 0.0028], ["Te", 0.305, 0.8184, 0.1424], ["Mo", 0.8014, 0.4847, 0.0742], ["Te", 0.4719, 0.1537, 0.0028], ["Te", 0.4681, 0.1514, 0.1454], ["Mo", 0.9705, 0.8159, 0.0735], ["Te", 0.6355, 0.4836, 0.0014], ["Te", 0.6327, 0.4867, 0.1435], ["Mo", 0.9725, 0.3184, 0.0739], ["Te", 0.6368, 0.9847, 0.0025], ["Te", 0.6361, 0.9834, 0.1464], ["O", 0.2593, 0.3753, 0.6264], ["O", 0.5747, 0.5882, 0.447], ["O", 0.886, 0.6867, 0.4367], ["O", 0.3386, 0.8742, 0.6946], ["O", 0.3882, 0.1151, 0.618], ["O", 0.6467, 0.7194, 0.8667], ["Al", 0.452, 0.3589, 0.3271], ["Al", 0.6295, 0.9351, 0.7476], ["Al", 0.6683, 0.2104, 0.7242], ["O", 0.8828, 0.6505, 0.8067], ["Al", 0.3474, 0.1355, 0.2936], ["O", 0.1233, 0.7333, 0.8806], ["Al", 0.0283, 0.9067, 0.7054], ["Al", 0.4053, 0.9319, 0.7599], ["O", 0.0669, 0.1652, 0.8509], ["Al", 0.3779, 0.1775, 0.4298], ["O", 0.4067, 0.8419, 0.3582], ["Al", 0.6725, 0.5934, 0.6541], ["O", 0.681, 0.1075, 0.4019], ["O", 0.5742, 0.4381, 0.3727], ["O", 0.7183, 0.0174, 0.4895], ["Al", 0.039, 0.3806, 0.3304], ["O", 0.8437, 0.6709, 0.9023], ["O", 0.4835, 0.5814, 0.5589], ["O", 0.738, 0.9435, 0.7924], ["O", 0.3906, 0.0669, 0.7721], ["O", 0.3138, 0.8659, 0.5944], ["Al", 0.7705, 0.2114, 0.3518], ["O", 0.9966, 0.363, 0.6025], ["Al", 0.8701, 0.7113, 0.368], ["O", 0.8732, 0.3314, 0.5017], ["Al", 0.705, 0.9844, 0.4212], ["O", 0.0033, 0.9939, 0.7539], ["O", 0.6417, 0.314, 0.7639], ["La", 0.15, 0.6988, 0.3572], ["O", 0.062, 0.3879, 0.6978], ["O", 0.9659, 0.3224, 0.9026], ["O", 0.7398, 0.728, 0.3576], ["O", 0.0083, 0.1987, 0.4548], ["Al", 0.9407, 0.1892, 0.8698], ["Al", 0.2282, 0.8862, 0.8546], ["La", 0.4108, 0.3503, 0.5698], ["Al", 0.8877, 0.5491, 0.4542], ["O", 0.8006, 0.0368, 0.8868], ["O", 0.5289, 0.4479, 0.6515], ["O", 0.472, 0.2799, 0.2756], ["O", 0.7756, 0.6157, 0.6042], ["O", 0.4755, 0.8235, 0.7634], ["O", 0.4262, 0.9499, 0.4957], ["O", 0.6228, 0.3173, 0.5655], ["Al", 0.8461, 0.455, 0.2882], ["O", 0.8454, 0.0157, 0.3874], ["O", 0.2237, 0.1484, 0.7974], ["O", 0.1992, 0.9994, 0.6935], ["Al", 0.3004, 0.9654, 0.6484], ["La", 0.9354, 0.7831, 0.5302], ["Al", 0.9219, 0.3916, 0.6663], ["O", 0.6468, 0.5103, 0.5198], ["Al", 0.9832, 0.0369, 0.611], ["Al", 0.461, 0.9256, 0.5605], ["O", 0.085, 0.0791, 0.3761], ["O", 0.8819, 0.5439, 0.5232], ["Al", 0.2863, 0.7073, 0.6814], ["O", 0.1501, 0.8089, 0.5114], ["Al", 0.9556, 0.7775, 0.8573], ["Al", 0.5126, 0.5313, 0.8393], ["Al", 0.1704, 0.3131, 0.4656], ["O", 0.0607, 0.2452, 0.3215], ["O", 0.6381, 0.1445, 0.8786], ["Al", 0.1005, 0.33, 0.6358], ["O", 0.1908, 0.1039, 0.289], ["La", 0.5335, 0.237, 0.8432], ["Al", 0.1263, 0.4593, 0.7606], ["O", 0.3885, 0.6651, 0.651], ["Al", 0.5944, 0.4513, 0.4517], ["O", 0.2633, 0.6061, 0.74], ["Al", 0.7814, 0.5419, 0.859], ["O", 0.8072, 0.1418, 0.3018], ["Al", 0.9584, 0.4494, 0.5552], ["O", 0.9712, 0.7418, 0.7053], ["Al", 0.4275, 0.7489, 0.4023], ["Al", 0.5762, 0.365, 0.7099], ["O", 0.2474, 0.8892, 0.4054], ["O", 0.5861, 0.0525, 0.7457], ["O", 0.4105, 0.2891, 0.7275], ["O", 0.3115, 0.6378, 0.8493], ["O", 0.1924, 0.3628, 0.7741], ["O", 0.8141, 0.2482, 0.6975], ["O", 0.5937, 0.8226, 0.4164], ["Al", 0.7488, 0.4805, 0.5678], ["O", 0.0364, 0.7524, 0.6019], ["O", 0.725, 0.7863, 0.5193], ["O", 0.5483, 0.8409, 0.5687], ["O", 0.9292, 0.9762, 0.2907], ["Al", 0.1496, 0.0779, 0.5117], ["Al", 0.9777, 0.0547, 0.4271], ["O", 0.3549, 0.0184, 0.8842], ["O", 0.9205, 0.9087, 0.6577], ["Al", 0.392, 0.6728, 0.7909], ["O", 0.2703, 0.0664, 0.4778], ["Al", 0.3033, 0.1268, 0.7436], ["Al", 0.7644, 0.8807, 0.6497], ["La", 0.3635, 0.4585, 0.7062], ["O", 0.4765, 0.5923, 0.7821], ["Al", 0.2264, 0.2841, 0.8248], ["Al", 0.1989, 0.2298, 0.3434], ["Al", 0.2747, 0.9195, 0.4738], ["O", 0.847, 0.5614, 0.342], ["O", 0.2442, 0.3454, 0.4044], ["O", 0.1832, 0.5103, 0.3502], ["O", 0.8205, 0.9726, 0.5893], ["O", 0.4658, 0.3079, 0.4702], ["Al", 0.1577, 0.5831, 0.4747], ["Al", 0.7623, 0.8866, 0.8508], ["O", 0.207, 0.7908, 0.269], ["Al", 0.9115, 0.0984, 0.3223], ["O", 0.0888, 0.0169, 0.5736], ["O", 0.0246, 0.1684, 0.649], ["Al", 0.7065, 0.9138, 0.5384], ["O", 0.9303, 0.5207, 0.7078], ["Al", 0.9641, 0.318, 0.4522], ["O", 0.3289, 0.3882, 0.3139], ["Al", 0.1602, 0.7364, 0.5737], ["O", 0.7292, 0.4244, 0.4359], ["Al", 0.5522, 0.1886, 0.6095], ["O", 0.0638, 0.5113, 0.8123], ["O", 0.6066, 0.2591, 0.6706], ["O", 0.9098, 0.2506, 0.8079], ["La", 0.6289, 0.1697, 0.4864], ["Al", 0.0642, 0.9748, 0.3215], ["O", 0.1064, 0.912, 0.8379], ["Al", 0.186, 0.6624, 0.8402], ["Al", 0.7096, 0.4278, 0.3668], ["Al", 0.8644, 0.6019, 0.7415], ["O", 0.1458, 0.6558, 0.6459], ["O", 0.47, 0.1116, 0.4116], ["O", 0.117, 0.5868, 0.5417], ["O", 0.3721, 0.3876, 0.8523], ["O", 0.7212, 0.9613, 0.6911], ["O", 0.7075, 0.5408, 0.7149], ["O", 0.125, 0.4257, 0.4736], ["Al", 0.9937, 0.6429, 0.6546], ["O", 0.4437, 0.6236, 0.3711], ["Al", 0.305, 0.4807, 0.3611], ["O", 0.7295, 0.3211, 0.3296], ["O", 0.3618, 0.0082, 0.3065], ["O", 0.9224, 0.3155, 0.3846], ["O", 0.9865, 0.4599, 0.2903], ["O", 0.0311, 0.5647, 0.4331], ["O", 0.5791, 0.0784, 0.5771], ["O", 0.2978, 0.6824, 0.444], ["O", 0.2769, 0.8204, 0.8034], ["O", 0.8772, 0.4707, 0.613], ["Al", 0.61, 0.6314, 0.5145], ["O", 0.8072, 0.416, 0.859], ["O", 0.3423, 0.2126, 0.3647], ["La", 0.9168, 0.1363, 0.7355], ["O", 0.219, 0.2452, 0.5135], ["O", 0.6413, 0.7219, 0.6444], ["O", 0.0142, 0.8211, 0.339], ["Al", 0.6056, 0.6887, 0.392], ["O", 0.909, 0.8982, 0.8519], ["O", 0.0078, 0.9785, 0.4769], ["Al", 0.928, 0.3854, 0.8478], ["Al", 0.3939, 0.975, 0.3699], ["Al", 0.5023, 0.6978, 0.605], ["O", 0.6201, 0.4789, 0.846], ["Al", 0.0608, 0.0235, 0.8204], ["O", 0.7485, 0.4599, 0.2414], ["H", 0.8527, 0.8951, 0.289], ["H", 0.2258, 0.7694, 0.2343], ["H", 0.6618, 0.3921, 0.2433], ["H", 0.2765, 0.8798, 0.2771], ["H", 0.4083, 0.0044, 0.9082], ["H", 0.7299, 0.0538, 0.8855], ["H", 0.7002, 0.6978, 0.8887], ["H", 0.706, 0.2119, 0.8991]]}, "definitions": "The barrier for holes is the channel's valence edge less the insulator's, and that for electrons is the insulator's conduction edge less the channel's. By our own rule, the glass's valence edge passes over one filled level for every 20 anions, which in oxides usually puts it 0.2 to 0.7 eV under the highest, and with nitrogen can put it further. Its conduction edge passes over up to as many empty levels that are spread over fewer than ten atoms.", "run_times": ["r²SCAN and HSE06 on the channel in our DFT code, 2 runs (3 to 12 atoms): 17 to 235 s each on 16 vCPUs (AMD EPYC, Intel Xeon).", "melt, quench and vibrations of the glass with PET-MAD, 6 runs (120 atoms): 2,777 to 2,895 s each on 4 vCPUs (AMD EPYC).", "r²SCAN relaxation of the glass in our DFT code, 6 runs (120 atoms): 106 to 367 s each on 16 vCPUs (AMD EPYC, Intel Xeon).", "levels of the glass in our DFT code, once with HSE06 and twice with dielectric-dependent PBE0, 6 runs (120 atoms): 172 to 497 s each on 16 vCPUs (AMD EPYC, Intel Xeon).", "melt and quench of the film with PET-MAD, 16 runs (177 atoms): 2,687 to 3,466 s each on 4 vCPUs (AMD EPYC).", "relaxation of the sheet on the film with PET-MAD and D3, 16 runs (213 atoms): 375 to 1,069 s each on 4 vCPUs (AMD EPYC, Intel Xeon).", "r²SCAN+rVV10 relaxation of the stack in our DFT code, 16 runs (213 atoms): 80 to 313 s each on 16 vCPUs (AMD EPYC, Intel Xeon)."]}